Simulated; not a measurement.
{"formula": "GeO", "space_group": "Pmn2_1", "property": "phonon spectrum", "method": {"name": "harmonic phonons by finite displacements in r²SCAN+rVV10", "program": "The DFT code for the forces and phonopy 4.13 for the dynamical matrices, with our own scripts for the force constants, their interpolation and the sums", "known_error": "In our tests of r²SCAN on insulators without moments, the highest optical frequency at Γ, without any longitudinal shift, was typically 1.3% from the measured one (91 crystals) and the entropy at 298 K 1.2% (62), with nine in ten within about 6 and 4%, but one soft polar mode was 30% too low. Those tests had phonopy's usual interpolation, and not this one, which hasn't been tested against measurement. It's least sure for the softest sound waves, which it can make too stiff or too soft, and so for the displacements, above all in layers, chains or molecules."}, "notes": ["The force constants are from frozen waves at 9 distinct wavevectors, on a superlattice that is at least 10 Å across. 2 further waves were calculated apart, and the interpolation doesn't use them.", "The LO–TO splitting is from Born charges and ε∞ found by perturbation theory with r²SCAN.", "The optical frequencies at Γ are without the shift of the longitudinal modes.", "The sums over the modes are given whether or not the crystal survives to each temperature, and leave out anharmonicity and thermal expansion.", "An instability between the calculated wavevectors could be missed, as could a weak one to a uniform strain.", "The Debye temperature is that of a Debye spectrum with the same mean frequency, and can lie far from the usual one, which rests on the sound waves.", "Wavevectors q are in the reciprocal axes of the conventional cell.", "The remaining notes are on the crystal's structure and ground state.", "The gap in r²SCAN+rVV10 is typically 20 to 30% too narrow, by our tests."], "caution": "Some of these results are doubtful; see the notes after them.", "values": {"has_imaginary_modes": false, "highest_frequency_cm-1": 705, "optical_frequencies_at_gamma_cm-1": [109, 129, 233, 296, 363, 380, 426, 488, 617], "highest_longitudinal_frequency_at_gamma_cm-1": 705, "frequencies_at_zone_boundary_cm-1": {"q = (0, 1/2, 0)": [36, 51, 66, 102, 128, 232, 298, 382, 392, 424, 501, 701], "q = (0, 0, 1/2)": [63, 63, 99, 99, 197, 197, 343, 343, 408, 408, 626, 626], "q = (0, 1/2, 1/2)": [66, 66, 101, 101, 202, 202, 352, 352, 410, 410, 592, 592], "q = (1/2, 1/2, 0)": [107, 107, 158, 158, 243, 243, 311, 311, 466, 466, 525, 525], "q = (1/2, 0, 1/2)": [108, 108, 144, 144, 234, 234, 298, 298, 423, 423, 568, 568], "q = (1/2, 1/2, 1/2)": [115, 115, 148, 148, 242, 242, 299, 299, 432, 432, 567, 567], "q = (1/2, 0, 0)": [121, 121, 151, 151, 242, 242, 310, 310, 472, 472, 553, 553]}, "dispersion_cm-1": {"(ζ, 0, 0)": {"ζ = 0": [0, 0, 0, 109, 129, 233, 296, 363, 426, 488, 536, 617], "ζ = 1/8*": [24, 47, 81, 127, 150, 228, 294, 358, 445, 466, 546, 605], "ζ = 1/4*": [56, 84, 144, 170, 173, 229, 286, 348, 442, 474, 554, 582], "ζ = 3/8*": [93, 111, 162, 163, 216, 245, 286, 332, 451, 483, 553, 562], "ζ = 1/2": [121, 121, 151, 151, 242, 242, 310, 310, 472, 472, 553, 553]}, "(0, ζ, 0)": {"ζ = 0": [0, 0, 0, 109, 129, 235, 296, 380, 397, 426, 488, 705], "ζ = 1/8": [13, 20, 24, 108, 129, 235, 296, 380, 397, 426, 490, 704], "ζ = 1/4*": [25, 33, 49, 106, 127, 233, 297, 381, 395, 426, 493, 703], "ζ = 3/8*": [33, 46, 62, 104, 127, 232, 297, 381, 393, 425, 498, 702], "ζ = 1/2": [36, 51, 66, 102, 128, 232, 298, 382, 392, 424, 501, 701]}, "(0, 0, ζ)": {"ζ = 0": [0, 0, 0, 110, 129, 233, 317, 363, 380, 426, 617, 631], "ζ = 1/8*": [17, 30, 44, 119, 127, 231, 318, 362, 382, 426, 618, 630], "ζ = 1/4*": [31, 57, 71, 123, 142, 225, 322, 359, 389, 423, 620, 629], "ζ = 3/8*": [46, 75, 80, 113, 172, 215, 331, 353, 398, 417, 623, 627], "ζ = 1/2": [63, 63, 99, 99, 197, 197, 343, 343, 408, 408, 626, 626]}}, "density_of_states": {"bin_width_cm-1": 40, "percent_of_modes": [1, 10, 10, 12, 6, 10, 3, 10, 5, 3, 10, 6, 1, 5, 7, 3, 1, 0]}, "mean_frequency_cm-1": 293, "mean_frequency_by_element_cm-1": {"Ge": 185, "O": 402}, "debye_temperature_of_the_mean_frequency_K": 563, "widest_gap_cm-1": 25, "branch_groups": [{"branches": 6, "range_cm-1": [0, 255], "kinetic_energy_percent": {"Ge": 80, "O": 20}}, {"branches": 6, "range_cm-1": [280, 705], "kinetic_energy_percent": {"O": 80, "Ge": 20}}], "zero_point_energy_meV_per_atom": 54.5, "vibrational_free_energy_meV_per_atom": {"50 K": 54, "100 K": 52, "200 K": 39, "298 K": 18, "600 K": -85, "1000 K": -279}, "vibrational_entropy_J_per_K_mol_atoms": {"50 K": 2.5, "100 K": 7.4, "200 K": 16.9, "298 K": 24.4, "600 K": 40.0, "1000 K": 52.4}, "isochoric_heat_capacity_J_per_K_mol_atoms": {"50 K": 4.6, "100 K": 10.1, "200 K": 17.1, "298 K": 20.5, "600 K": 23.6, "1000 K": 24.5}, "isochoric_specific_heat_at_298_K_J_per_g_K": 0.463, "mean_on_site_force_constant_N_per_m": {"Ge": 202, "O": 175}, "rms_displacement_along_one_axis_at_298_K_Å": {"Ge": 0.1, "O": 0.108}, "rms_displacement_along_one_axis_at_0_K_Å": {"Ge": 0.043, "O": 0.061}, "rms_displacement_by_axis_at_298_K_Å": {"Ge": {"a": 0.086, "b": 0.11, "c": 0.101}, "O": {"a": 0.083, "b": 0.141, "c": 0.089}}}, "measured": ["Measured on GeO (phase not stated): standard entropy 50 J/(mol K) (298.15 K, brown form).", "Measured on GeO (phase not stated): standard entropy 50 J/(mol K) (298 K)."], "structure": {"cell": {"a": 2.962, "b": 4.49, "c": 4.608}, "sites": [["Ge", "2a", 0, 0.2353, 0], ["O", "2a", 0, 0.988, 0.3402]], "relaxed_in": "r²SCAN+rVV10", "starting_structure": "a calculated one from the Alexandria database"}, "ground_state": {"method": "r²SCAN+rVV10", "program": "dft", "energy_above_hull_meV_per_atom": 212, "magnetic_order": "none"}, "notes_on_the_results": {"notes": ["For the interpolation, each force constant, apart from the dipoles' part, which is summed by Ewald's method, is shared among its pair's periodic images, with weights that fall as the seventh power of their distance, and the shares are then adjusted to meet Born and Huang's conditions of rotational invariance and zero stress. That leaves the modes at the superlattice's own wavevectors as they were calculated.", "Calculated apart, the lowest mode is 30 cm⁻¹ at q = (0, 0, 1/5), where the interpolation gives 25, and 13 cm⁻¹ at q = (0, 1/8, 0), where the interpolation gives 13.", "The zone's boundary is listed only where a wave doubles the cell. The softest mode there has 83% of its kinetic energy on Ge and 17% on O, and moves the atoms mostly along a.", "The displacements are rough, since they rest on long waves that slide layers, chains or molecules past one another.", "The dispersion's lines are in the reciprocal axes of the conventional cell, and run from Γ up to the wave that doubles the primitive cell. A point with * is interpolated, which is least sure for the lowest branches, and can make a real mode imaginary, or an imaginary one real. At ζ = 0 the longitudinal modes have their shift for that direction.", "The remaining notes are on the crystal's structure and ground state.", "Another structure of this formula, one built by analogy with a form of PbO, in space group Pca2_1, lies 42 meV per atom below the crystal."]}, "run_times": {"this_property": ["r²SCAN+rVV10 single point, 35 runs: from 8 s (4 atoms, 350 k-points) to 24 s (8 atoms, 216 k-points) on 4 vCPUs (AMD EPYC), summing to 11 min.", "r²SCAN+rVV10 single point, 20 runs: from 11 s (16 atoms, 108 k-points) to 31 s (32 atoms, 64 k-points) on 16 vCPUs, summing to 5.4 min.", "r²SCAN DFPT permittivity and Born charges with their ground state (4 atoms, 240 k-points, further k-points of its own for the field's response): 29 s on 4 vCPUs (AMD EPYC).", "phonopy, phonon spectrum and thermal properties from given force constants (4 atoms): 2 s on 4 vCPUs (AMD EPYC).", "phonopy, phonon spectrum and thermal properties from given force constants (4 atoms): 2 s on 1 vCPU (Intel Xeon).", "phonopy, phonon density of states from given force constants (4 atoms): 1 s on 1 vCPU (Intel Xeon).", "phonopy, phonon dispersion from given force constants (4 atoms): 1 s on 1 vCPU (Intel Xeon).", "Together these used 2.2 vCPU-hours."]}}